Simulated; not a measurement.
{"film": "Ti5Si3", "face": "Ti₅Si₃(0001)", "precursor": "Ti(C6H6)2", "co_reactants": ["SiHCl3", "H2"], "abbreviations": {"C6H6": "benzene, C6H6"}, "about": "A calculated cycle of thermal atomic layer deposition (ALD), in growth on one face of the film itself, so it says nothing of nucleation on another material. Its values are calculated, and use a measurement only where they say so. The precursor and the process may never have been tried, and volatility wasn't calculated. * marks an adsorbed species, (g) a gas and (s) a solid. Formulas show which atoms are joined, and no multiple bonds.", "caveat": "In rev-vdW-DF2's tests of this slab with Cl, CO and an adatom, a finer k-mesh than the energies' moved an energy of adsorption by up to 0.005 eV (0.2%), and more held layers by 0.08 eV (3.8%), where the percentages are of those energies' mean size. The moments lie in the slab's held underside, and the calculated crystal has none. They vary by a few μB a cell with the method and the k-mesh, at little cost in energy. r²SCAN+rVV10 would make the clean slab a stronger magnet, and 10 meV an atom lower than without spin, but that state isn't used.", "series": ["Thermal ALD on Ti₅Si₃(0001) with SiHCl3 and then H2, in which the metal's precursor changes", "Thermal ALD on Ti₅Si₃(0001) from Ti(C6H6)2, in which the co-reactant changes", "Thermal ALD from Ti(C6H6)2 and SiHCl3 and then H2, in which the film or its face changes"], "conditions": "Ti(C6H6)2 at 10 Pa for 2 s, then SiHCl3 at 100 Pa for 10 s, then H2 at 100 Pa for 10 s, each followed by 5 s in vacuum.", "method": {"slab": "The slab was cut from the crystal at rev-vdW-DF2's lattice (a = 7.444, c = 5.105 Å), and is 7.7 Å thick, with its lowest 53% of atoms held and Si and Ti outermost. In rev-vdW-DF2 it had the lowest surface energy of 13 endings of 3 low-index faces that aren't polar, each in its smallest cell, at chemical potentials midway between those of the film's equilibria with its two neighbouring solids. It's a magnet in rev-vdW-DF2, with up to 0.3 μB on an atom, and the learned potentials that proposed its structures take no spin.", "dft": "Plane-wave PAW DFT in our DFT code. Each adsorbed fragment and each step was calculated alone on a slab about 11 to 14 Å wide. Learned potentials proposed poses and paths, and rev-vdW-DF2 gave the structures and the adsorbates' harmonic vibrations. r²SCAN+rVV10, optB88-vdW and RPBE are single points on those. optB88-vdW is close kin to rev-vdW-DF2, so their agreement shows little. RPBE has no dispersion, and can leave a molecule unbound on those structures, which acts as a false barrier to its landing, so its kinetics means little for bulky precursors. r²SCAN+rVV10 would make this slab a magnet, so for states with a moment it ran without spin, and rev-vdW-DF2's change with spin was added. ", "network": "The steps were listed by rule: the loss of each ligand, the scissions of small fragments, chosen transfers of H and of ligands, and the ways to volatile products. A step outside that list may be faster. A metal complex or silane that any of our cycles doses is taken only in the pose in which it lands, even where a step makes it on the face. Some have a form that is lower by 0.2 to about 2 eV, so such a step can be far too slow. A larger ligand breaks down only by the one or two routes that a rough search with the learned potential PET-MAD found easiest, and takes H in one order. That choice matters: for one Ru precursor, adding other cycles' carbon fragments cut the growth 7 to 600 times, and the precursor's own deposition thousands of times.", "rates": "Harmonic transition-state theory, on the adsorbates' own modes less a saddle's lowest, with those under 50 cm⁻¹ raised to that, and ideal gases with their full entropy. There's no tunnelling, and equivalent paths count once. Diffusion and a molecule's landing in its adsorbed state are assumed to have no barrier. An atom joins or leaves a solid, with no barrier, as a bare adatom. On a flat face a lone one usually lies well above the solid, so the last ligand may leave more easily at a real step or island. A metal atom can also do so with one of the face's O, as at a kink, and in a further run with one halogen. Either can give etching, which may or may not be real. Where DFT's layers of a compound film's own elements, or of Al or Zn, gather into islands, atoms also pass straight between those and the solids, which can speed etching as well as growth, though a step's values are a lone adatom's. Other atoms first have to leave theirs.", "simulation": "Our own mean-field rate equations, with 15 sites a nm² and nothing fitted to measurements, ran from the clean face for up to 100 cycles. Residues can go on building up for thousands, so even a growth that isn't marked as still changing may later fall, or stop. By-products never return, one with a metal, Si or B but no C or H leaves no faster than its vapour pressure in that functional allows (where it isn't also a reactant, and the calculated solids and 100 Pa of O2 can make it up; RPBE's is often many powers of ten above the others', and can give false etching), and the face keeps its structure. In a cycle, residues stay on top and block the face, and a solid that their chemical potentials favour is only noted. The precursor was also run by itself, on the steps that all its cycles on this face share, and once more with its metal's carbides, nitrides, oxides and phosphides free to grow and one atomic layer of the film within reach. Any carbon of its own can also become graphite, with no barrier, in a third such run, and in no other. In those three its own O, and its N except on a nitride, are crowded as its other fragments are. No other solid has a surface of its own, so the model can miss the growth of an oxide that ends a real window. The cycles ended sooner only where they repeated exactly, or were very slow to integrate. Any others are marked as still changing if their deposit varied by over 5% plus 0.005 atoms a nm² in the last 30, unless they swing. A swing's mean can depend on the time steps. The metal and each calculated compound of the film's two elements can grow, with no barrier to nucleation or to mixing, though a bare metal atom reaches a compound only through its pure solid, and one atomic layer of the earlier film can react in each cycle, or in the whole of a reactant's run by itself. Many windows rest on that depth. Si or B that nothing takes up stays adsorbed, so its dose limits itself by assumption. Bare foreign adatoms that are under 1e-20 a site name no solid, unless the face also holds islands of them, or bare carbon chains.", "crowding": "A fragment's binding weakens as in DFT's layers of it, or of one with the same two or more atoms other than H, and steeply beyond the densest, which a small cell can make too sharp for a large ligand. Any other, and NH3, is raised by the layer's spreading pressure times its van der Waals footprint, and if it's volatile by at most its binding. Any attraction in DFT's layers is left out, unless single atoms gather into islands. A gas with a calculated vapour pressure counts as volatile above 1e-4 Pa, a sharp switch that can itself start or stop the growth. Only this cycle's own layers lend their curves, so another cycle on this face may crowd the same fragment differently. A molecule that may lie on top of the layer takes almost no room, so one that evaporates slowly can pile up past a layer. A metal complex's saddle is raised as its reactants are, and any other by the mean of its two sides. There are no hydrogen bonds between unlike species, so NH3 and H2O are hindered too much. In 5678 of our rev-vdW-DF2 calculations of a fragment or a saddle in a layer of another, made after this rule was chosen, the mean rise was 0.52 eV, and 0.80 eV by this rule, whose mean error was 0.50 eV (77% of the rises' mean size). 40% of those layers were of O, CO, Cl or F, and 75% on pure metals. A full layer can jam, since a step's products need their whole size in it, which can give a false lack of growth. Growth can be very sensitive to those sizes: making one residue 7% smaller cut one cycle's a hundredfold, and giving fragments that differ only in H their own sizes, in place of one, moved some onsets by over 200 K, in several functionals alike. The model also assumes that H crowds only H, that bare metal atoms crowd only each other, that a co-reactant's own O, N, halogen, Si, B, Al or Zn species crowd only each other (but for O beside a halide or oxide precursor), and that all the rest crowd each other. In DFT's layers those groups do crowd each other. The assumption stands in for a real layer's defects and for reactions on top of it, so the groups' amounts can add up to more than a real face holds. One further run has a single group. Where a layer was calculated in two cells, and its lone fragment binds more strongly in the wider one than in the narrower, that gain is left out, as is any smaller repulsion."}, "checks_against_measurements": ["This model missed our pass mark against published processes (70% of each outcome right, and temperatures within 50 K, better than guessing their median and 75% in order). So did an earlier version, whose cases guided its changes. It ran at its own doses, on flat faces, and is fitted to no case, but wasn't built blind to any. Growth counted, self-limited or not, at any temperature that the paper tried, unless one foreign solid stayed favoured. The figures are rev-vdW-DF2's. Its new cases are too few for a pass. Of 6 processes that grew the metal, it grew it in 3, but all of those are just old cases with one more dose. In 6 that grew an oxide or a nitride, it grew no metal, but nothing else either. For 7 precursors, its temperatures of decomposition were a mean 219 K from the published ones (42% of the absolute temperature; +162 K with its sign), or 120 K (23%; +40 K) if their carbon can become graphite, against 85 K for guessing their median. Many of the published ones are only upper bounds, and one is disputed. On the old cases, which are no test of the changes, it grew the metal in 19 of the 24 that did (RPBE in 4, and rev-vdW-DF2 in 2 if every adsorbate crowds every other), and wrongly in 3 of the 11 that didn't. It was off by 78 K (16%; +58 K) in 18 lowest reported temperatures of growth, against 47 K for guessing, and by 267 K (50%; +255 K) in 8 of decomposition, or 126 K (24%; +37 K) with graphite, against 86 K. Temperatures outside 50 to 650 °C count as those ends, and without graphite 9 of the 15 precursors didn't decompose below 650 °C. Most of the processes that grew the metal burn the ligands of Ru, Rh or Ir, and none confirms the model's growth from a chloride, or of a silicide or an aluminide.", "The model also missed our pass mark on published processes for Co, Cu, Ni, Pt, W and four nitrides, with no silicide or aluminide among them. They were listed beforehand, but the model was then changed after runs on closely related cycles, and a few weren't calculated. In rev-vdW-DF2 it grew the metal in 13 of 15 that did (7 if every adsorbate crowds every other, and 4 in RPBE), though two of those were only a Cu precursor's own decomposition. The count stayed at 13 until more of nitrogen's steps were added, which made it 14, but that came after these results had been seen, so the gain is no test. It grew the metal in just 2 of 12 more that had been set aside as poorer tests. It grew a conducting nitride in 2 of 10 that did, and only from 450 °C. Of 28 that gave an oxide, another nitride or nothing, it wrongly grew the conductor in 11 (4 with that crowding), and nothing in 14. With O₂ or O₃ as the only co-reactant, all 12 processes of Co, Cu, Ni and W really gave oxides, but it gave the metal in 7. It was off by a mean 122 K (23% of the absolute temperature; +89 K with its sign) in 11 lowest reported temperatures of growth, most of all on the nitrides, against 79 K for guessing their median. In 11 temperatures of decomposition, many only bounds and none on Cu or Ni, it was off by 264 K (51%; +264 K), or 135 K (26%; +84 K) with graphite, against 66 K. Those figures count as 650 °C the 2 that didn't grow below that, and the 7 that didn't decompose (1 with graphite).", "Against the tabulated enthalpies of 26 whole reactions of 12 precursors (halides, carbonyls and RuO₄), for each molecule of precursor, the mean absolute error was 1.57 eV (47% of the mean size) in rev-vdW-DF2, 1.59 (47%) in r²SCAN+rVV10, 1.94 (57%) in optB88-vdW and 1.76 (52%) in RPBE. Every one was too far uphill in every method, so the methods' spread doesn't show this error. VASP repeated three of them in all but RPBE, and was a further 0.05 to 0.36 eV uphill (2% to 13% of the error). In rev-vdW-DF2, 93 differences between them of over 0.3 eV (5.1 on average) were 15% off, and 95% had the right sign. So rev-vdW-DF2 missed our pass mark (0.5 eV and 15%). For 3 that burn two precursors' ligands, the mean absolute error was 5.53 eV (8.9% of the mean size) in rev-vdW-DF2, 4.46 (7.1%) in r²SCAN+rVV10, 5.67 (9.1%) in optB88-vdW and 4.88 (7.8%) in RPBE. So rev-vdW-DF2 missed our pass mark (the same).", "Against 15 barriers of small molecules on Ru, Rh, Ir and NiAl, derived from measurements (three are those of functionals that match molecular beams, one of them RPBE), the mean absolute error was 0.41 eV (46% of the mean size) in rev-vdW-DF2, 0.50 (55%) in r²SCAN+rVV10, 0.35 (39%) in optB88-vdW and 0.16 (18%) in RPBE. On average rev-vdW-DF2 put the 7 from the gas 0.56 eV (77%) too low, the 5 splittings on the surface 0.29 eV (31%) too low and the 3 recombinations 0.28 eV (22%) too high. In rev-vdW-DF2, 29 differences between them of over 0.2 eV (0.87 on average) were 58% off, and 86% had the right sign. So rev-vdW-DF2 missed our pass mark (0.2 eV and 25%, with differences under 50% off and 85% right in sign). RPBE met it. Trends between faces are barely tested. No measured case had a halogen, a precursor or a large ligand, or was on Mo or a silicide.", "Against 9 binding energies of H, O and small molecules on Ru, Rh and Ir, derived from measurements, the mean absolute error was 0.33 eV (29% of the mean size) in rev-vdW-DF2, 0.49 (43%) in r²SCAN+rVV10, 0.33 (29%) in optB88-vdW and 0.29 (25%) in RPBE. In rev-vdW-DF2, all of them were too strong. RPBE's error is mostly that of NH₃ and two alkanes, which it binds too weakly or not at all. In rev-vdW-DF2, 7 differences between them of over 0.2 eV (0.61 on average) were 25% off, and 100% had the right sign. So rev-vdW-DF2 missed our pass mark (0.2 eV and 25%, with differences under 50% off and 85% right in sign). Trends between faces are barely tested. No measured case had a halogen, a precursor or a large ligand, or was on Mo or a compound."], "this_network": {"fragments": 68, "steps": {"with a saddle": 74, "with no saddle on their lowest proposed path": 8, "with an estimated top": 1, "dropped, since a fragment of theirs falls apart by itself": 1}, "layers": 13}, "how_steps_are_given": "Each functional's list is the reaction energy and the barrier (electronic, in eV), and log10 of the rate constant per second at 200, 300 and 400 °C. All are for the bare face, and count from reactants that lie apart, so crowding changes them. A rate is the constant times each reactant's coverage, and a landing's is for one site at its dose's pressure. The bonds and the prefactor are rev-vdW-DF2's, and the prefactor goes with the electronic barrier at 300 °C. The lists of fastest steps rank only scissions, chosen transfers and desorption, and not additions or most other reverse steps, which may be faster.", "cycle": {"simulation": "rev-vdW-DF2's at 375 °C", "outcome": "etching, with solid C favoured; a dose converts or removes nearly all of the main solid within reach, so the amounts may depend on that assumed depth", "route": "A closed route for one unit of film, which doesn't run at any useful rate. It's pieced together from the commonest steps in any of that simulation's cycles, with a preference for taking up a co-reactant and for ordinary by-products. On balance this route takes up no H2.", "net": {"reaction": "5 Ti(C6H6)2(g) + 12 SiHCl3(g) → Ti5Si3(s) + 10 C6H6(g) + 9 SiCl4(g) + 6 H2(g)", "electronic energy, and free energy at 200, 300 and 400 °C with each gas at 1 bar, in eV": {"rev-vdW-DF2": [-5.61, -9.68, -10.49, -11.3], "r²SCAN+rVV10": [-5.54, -9.6, -10.41, -11.22], "optB88-vdW": [-5.44, -9.5, -10.32, -11.13], "RPBE": [-7.34, -11.4, -12.21, -13.02]}, "agreement": "The functionals agree on the sign at 300 °C, where they differ by up to 1.89 eV, or 17% of its mean size.", "by_other_methods": {"about": "Enthalpy at 298 K, partly from measurement. The gases and the solid's free atoms are in each method, in Gaussians, with rev-vdW-DF2's vibrations. The atoms condense by their elements' measured enthalpies of sublimation (CRC Handbook, 2000), and a compound forms from its elements in rev-vdW-DF2. It has no spin–orbit coupling, whose lowering of a heavy atom would put deposition further downhill. No rate or simulation uses it. Against the tabulated enthalpies of 12 reductions of gaseous halides and oxides by H₂, the mean absolute error was 0.46 eV (20% of the mean size) in ωB97M-V, 0.55 (23%) in ωB97M(2) and 0.35 (15%) in CCSD(T). So ωB97M-V missed our pass mark (0.5 eV and 15%). On the 26 reactions by which the slabs' methods were checked, the mean absolute error was 0.72 eV (21% of the mean size) in ωB97M-V, 0.85 (25%) in ωB97M(2) and 0.32 (9.4%) in CCSD(T). On the 3 that burn ligands, the mean absolute error was 1.68 eV (2.7% of the mean size) in ωB97M-V, 1.68 (2.7%) in ωB97M(2) and 0.32 (2.1%) in CCSD(T) (on the 1 that gave a value). No scored case had Rh or Ir.", "enthalpy_at_25_°C_eV": {"CCSD(T)": -5.54, "ωB97M-V": -10.35, "ωB97M(2)": -6.43}}}, "doses": [{"dose": "Ti(C6H6)2", "sum": "5 Ti(C6H6)2(g) → 5 Ti(s) + 10 C6H6(g)", "steps": [{"step": "Ti(C6H6)2(g) → Ti(C6H6)2*", "times": "5", "rev-vdW-DF2": [-2.57, 0.0, 3.8, 3.7, 3.7], "r²SCAN+rVV10": [-2.69, 0.0, 3.8, 3.7, 3.7], "optB88-vdW": [-2.52, 0.0, 3.8, 3.7, 3.7], "RPBE": [-0.5, 0.0, 3.1, 2.3, 1.7]}, {"step": "Ti(C6H6)2* → Ti(cyclo[CCHCHCHCHCH])(C6H6)* + H*", "times": "5", "rev-vdW-DF2": [-2.62, 0.14, 12.8, 12.8, 12.8], "r²SCAN+rVV10": [-2.72, 0.12, 13.0, 13.0, 13.0], "optB88-vdW": [-2.42, 0.21, 12.0, 12.2, 12.3], "RPBE": [-1.85, 0.33, 10.7, 11.1, 11.4], "bonds_at_the_saddle": "C–H 1.43 Å", "log10_prefactor": 14.0}, {"step": "Ti(cyclo[CCHCHCHCHCH])(C6H6)* → Ti(C6H6)* + cyclo[CCHCHCHCHCH]*", "times": "5", "rev-vdW-DF2": [0.23, 1.46, -3.6, -0.7, 1.4], "r²SCAN+rVV10": [0.27, 1.55, -4.5, -1.5, 0.7], "optB88-vdW": [0.25, 1.33, -2.3, 0.4, 2.3], "RPBE": [0.06, 1.0, 1.3, 3.3, 4.8], "bonds_at_the_saddle": "Ti–C 2.53 Å", "log10_prefactor": 12.1}, {"step": "Ti(C6H6)* → Ti* + C6H6*", "times": "10", "rev-vdW-DF2": [0.37, 0.92, 3.0, 4.7, 5.9], "r²SCAN+rVV10": [0.45, 1.08, 1.2, 3.3, 4.7], "optB88-vdW": [0.41, 0.94, 2.7, 4.5, 5.8], "RPBE": [0.44, 1.05, 1.6, 3.6, 5.0], "bonds_at_the_saddle": "Ti–C 3.10 Å", "log10_prefactor": 12.8}, {"step": "C6H6* → C6H6(g)", "times": "10", "rev-vdW-DF2": [1.93, 1.93, -3.7, -0.1, 2.3], "r²SCAN+rVV10": [2.06, 2.06, -5.0, -1.2, 1.4], "optB88-vdW": [1.8, 1.8, -2.3, 1.0, 3.3], "RPBE": [0.38, 0.38, 12.9, 13.1, 13.1], "log10_prefactor": 16.9}, {"step": "Ti* + cyclo[CCHCHCHCHCH]* → Ti(cyclo[CCHCHCHCHCH])*", "times": "5", "note": "Its lowest proposed path only rose, with no saddle, so the barrier is a lower bound for that path.", "rev-vdW-DF2": [-0.35, 0.69, 6.4, 7.7, 8.6], "r²SCAN+rVV10": [-0.39, 0.68, 6.5, 7.7, 8.6], "optB88-vdW": [-0.33, 0.6, 7.4, 8.5, 9.2], "RPBE": [-0.23, 0.47, 8.8, 9.6, 10.2], "log10_prefactor": 13.7}, {"step": "Ti(cyclo[CCHCHCHCHCH])* + H* → Ti(C6H6)*", "times": "5", "rev-vdW-DF2": [0.8, 1.56, -3.3, -0.2, 1.9], "r²SCAN+rVV10": [0.77, 1.58, -3.5, -0.4, 1.7], "optB88-vdW": [0.66, 1.45, -2.0, 0.8, 2.7], "RPBE": [0.41, 0.97, 3.1, 5.0, 6.4], "bonds_at_the_saddle": "C–H 1.55 Å", "log10_prefactor": 13.5}, {"step": "Ti* → Ti(s)", "times": "5", "reaction_energy_eV": {"rev-vdW-DF2": 0.0, "r²SCAN+rVV10": -0.03, "optB88-vdW": -0.03, "RPBE": 0.03}}]}, {"dose": "SiHCl3", "sum": "5 Ti(s) + 12 SiHCl3(g) → Ti5Si3(s) + 9 SiCl4(g) + 6 H2(g)", "steps": [{"step": "SiHCl3(g) → SiHCl3*", "times": "12", "rev-vdW-DF2": [-2.62, 0.0, 4.8, 4.8, 4.8], "r²SCAN+rVV10": [-2.68, 0.0, 4.8, 4.8, 4.8], "optB88-vdW": [-2.58, 0.0, 4.8, 4.8, 4.8], "RPBE": [-1.41, 0.0, 4.8, 4.8, 4.8]}, {"step": "SiHCl3* → SiHCl2* + Cl*", "times": "3", "rev-vdW-DF2": [-1.95, 0.05, 12.3, 12.4, 12.5], "r²SCAN+rVV10": [-2.05, 0.11, 11.7, 11.9, 12.1], "optB88-vdW": [-1.89, 0.02, 12.7, 12.7, 12.8], "RPBE": [-1.64, 0.17, 11.0, 11.3, 11.6], "bonds_at_the_saddle": "Cl–Si 2.46 Å", "log10_prefactor": 12.9}, {"step": "SiHCl3* → SiCl3* + H*", "times": "9", "rev-vdW-DF2": [-1.44, 0.3, 9.7, 10.2, 10.6], "r²SCAN+rVV10": [-1.54, 0.3, 9.7, 10.2, 10.6], "optB88-vdW": [-1.39, 0.33, 9.4, 10.0, 10.3], "RPBE": [-1.26, 0.35, 9.2, 9.8, 10.2], "bonds_at_the_saddle": "Si–H 2.09 Å", "log10_prefactor": 12.9}, {"step": "SiHCl2* → SiCl2* + H*", "times": "3", "rev-vdW-DF2": [-0.97, 0.27, 10.6, 11.0, 11.4], "r²SCAN+rVV10": [-0.96, 0.44, 8.7, 9.5, 10.1], "optB88-vdW": [-0.98, 0.25, 10.8, 11.2, 11.5], "RPBE": [-0.89, 0.42, 9.0, 9.7, 10.2], "bonds_at_the_saddle": "Si–H 2.10 Å", "log10_prefactor": 13.4}, {"step": "SiCl2* → SiCl* + Cl*", "times": "3", "rev-vdW-DF2": [-0.86, 0.64, 6.3, 7.5, 8.3], "r²SCAN+rVV10": [-0.87, 0.63, 6.3, 7.5, 8.3], "optB88-vdW": [-0.82, 0.59, 6.7, 7.8, 8.6], "RPBE": [-0.66, 0.44, 8.3, 9.1, 9.7], "bonds_at_the_saddle": "Si–Cl 3.13 Å", "log10_prefactor": 13.1}, {"step": "SiCl* → Cl* + Si*", "times": "3", "rev-vdW-DF2": [-1.47, 0.06, 11.9, 12.0, 12.0], "r²SCAN+rVV10": [-1.6, 0.08, 11.6, 11.8, 11.9], "optB88-vdW": [-1.46, 0.03, 12.1, 12.2, 12.2], "RPBE": [-1.27, 0.06, 11.9, 12.0, 12.0], "bonds_at_the_saddle": "Si–Cl 2.59 Å", "log10_prefactor": 12.5}, {"step": "SiCl3* + Cl* → SiCl4*", "times": "9", "rev-vdW-DF2": [2.46, 2.48, -13.1, -8.5, -5.3], "r²SCAN+rVV10": [2.62, 2.65, -15.0, -10.1, -6.6], "optB88-vdW": [2.39, 2.4, -12.3, -7.8, -4.7], "RPBE": [2.21, 2.21, -10.3, -6.2, -3.3], "bonds_at_the_saddle": "Cl–Si 2.79 Å", "log10_prefactor": 13.2}, {"step": "SiCl4* → SiCl4(g)", "times": "9", "rev-vdW-DF2": [2.35, 2.35, -8.3, -4.1, -1.2], "r²SCAN+rVV10": [2.31, 2.31, -7.9, -3.8, -0.9], "optB88-vdW": [2.35, 2.35, -8.2, -4.1, -1.1], "RPBE": [0.93, 0.93, 6.8, 8.4, 9.4], "log10_prefactor": 16.6}, {"step": "2 H* → H2*", "times": "6", "rev-vdW-DF2": [2.3, 2.41, -12.1, -7.6, -4.4], "r²SCAN+rVV10": [2.49, 2.59, -14.1, -9.2, -5.8], "optB88-vdW": [2.28, 2.4, -12.1, -7.5, -4.4], "RPBE": [2.16, 2.29, -10.9, -6.5, -3.5], "bonds_at_the_saddle": "H–H 0.84 Å", "log10_prefactor": 13.6}, {"step": "H2* → H2(g)", "times": "6", "rev-vdW-DF2": [0.38, 0.38, 10.9, 11.4, 11.8], "r²SCAN+rVV10": [0.42, 0.42, 10.5, 11.1, 11.5], "optB88-vdW": [0.36, 0.36, 11.2, 11.7, 12.0], "RPBE": [0.17, 0.17, 13.0, 13.1, 13.1], "log10_prefactor": 14.8}, {"step": "Ti(s) + Si* → TiSi(s)", "times": "5", "reaction_energy_eV": {"rev-vdW-DF2": -1.29, "r²SCAN+rVV10": -1.45, "optB88-vdW": -1.22, "RPBE": -1.39}}, {"step": "5/2 TiSi(s) → 1/2 Ti5Si3(s) + Si*", "times": "2", "reaction_energy_eV": {"rev-vdW-DF2": 0.51, "r²SCAN+rVV10": 0.6, "optB88-vdW": 0.47, "RPBE": 0.6}}]}]}, "competing_reactions": {"fastest_steps_of_each_reactant_and_ligand": {"Ti(C6H6)2*": [{"step": "Ti(C6H6)2* → Ti(cyclo[CCHCHCHCHCH])(C6H6)* + H*", "values": "as above"}, {"step": "Ti(C6H6)2* → Ti(C6H6)* + C6H6*", "rev-vdW-DF2": [-1.55, 0.71, 6.0, 7.3, 8.1], "r²SCAN+rVV10": [-1.62, 0.72, 5.9, 7.2, 8.1], "optB88-vdW": [-1.43, 0.72, 5.9, 7.2, 8.1], "RPBE": [-1.17, 0.77, 5.4, 6.7, 7.7], "bonds_at_the_saddle": "Ti–C 2.39 Å", "log10_prefactor": 13.5}, {"step": "Ti(C6H6)2* → Ti(C6H6)2(g)", "rev-vdW-DF2": [2.57, 2.57, -8.5, -3.7, -0.4], "r²SCAN+rVV10": [2.69, 2.69, -9.8, -4.8, -1.3], "optB88-vdW": [2.52, 2.52, -7.9, -3.3, 0.0], "RPBE": [0.5, 0.5, 13.0, 13.1, 13.1], "log10_prefactor": 18.9}], "SiHCl3*": [{"step": "SiHCl3* → SiHCl2* + Cl*", "values": "as above"}, {"step": "SiHCl3* → SiCl3* + H*", "values": "as above"}, {"step": "SiHCl3* → SiHCl3(g)", "rev-vdW-DF2": [2.62, 2.62, -10.5, -5.7, -2.4], "r²SCAN+rVV10": [2.68, 2.68, -11.1, -6.3, -2.9], "optB88-vdW": [2.58, 2.58, -10.0, -5.3, -2.1], "RPBE": [1.41, 1.41, 2.5, 4.9, 6.6], "log10_prefactor": 17.3}], "H2*": [{"step": "H2* → 2 H*", "rev-vdW-DF2": [-2.3, 0.1, 11.6, 11.7, 11.8], "r²SCAN+rVV10": [-2.49, 0.1, 11.6, 11.8, 11.9], "optB88-vdW": [-2.28, 0.12, 11.4, 11.6, 11.7], "RPBE": [-2.16, 0.12, 11.4, 11.6, 11.7], "bonds_at_the_saddle": "H–H 0.84 Å", "log10_prefactor": 12.7}, {"step": "H2* → H2(g)", "values": "as above"}], "C6H6*": [{"step": "C6H6* → cyclo[CCHCHCHCHCH]* + H*", "rev-vdW-DF2": [-0.83, 0.98, 4.3, 5.8, 6.9], "r²SCAN+rVV10": [-0.83, 1.08, 3.2, 4.9, 6.1], "optB88-vdW": [-0.74, 1.1, 3.0, 4.7, 6.0], "RPBE": [-0.62, 1.13, 2.6, 4.4, 5.7], "bonds_at_the_saddle": "C–H 1.58 Å", "log10_prefactor": 14.4}, {"step": "C6H6* → C6H6(g)", "values": "as above"}]}, "the_precursor_alone": {"about": "One dose and purge of the precursor on the clean face at 400 °C, in rev-vdW-DF2's simulation.", "gases_given_off_less_taken_up_per_nm2": {"C6H6(g)": 13, "Ti(C6H6)2(g)": -7.5, "H2(g)": 2.2}, "left_on_each_nm2": {"Ti*": 4.2, "cyclo[CCCCHCHCH]*": 2.1, "H*": 2.1}, "one_of_its_routes": "Ti(C6H6)2(g) → Ti* + 2 C6H6(g)", "steps": [{"step": "Ti(C6H6)2(g) → Ti(C6H6)2*", "values": "as above"}, {"step": "Ti(C6H6)2* → Ti(cyclo[CCHCHCHCHCH])(C6H6)* + H*", "values": "as above"}, {"step": "Ti(cyclo[CCHCHCHCHCH])(C6H6)* → Ti(C6H6)* + cyclo[CCHCHCHCHCH]*", "values": "as above"}, {"step": "Ti(C6H6)* → Ti* + C6H6*", "times": "2", "values": "as above"}, {"step": "C6H6* → C6H6(g)", "times": "2", "values": "as above"}, {"step": "Ti* + cyclo[CCHCHCHCHCH]* → Ti(cyclo[CCHCHCHCHCH])*", "values": "as above"}, {"step": "Ti(cyclo[CCHCHCHCHCH])* + H* → Ti(C6H6)*", "values": "as above"}]}, "by_thermodynamics": {"about": "Each reactant's most favourable overall reaction by itself or with the film, whatever its rate, among the calculated solids and this network's gases, by rev-vdW-DF2's free energy at 300 °C.", "Ti(C6H6)2": {"reaction": "68/5 Ti5Si3(s) + Ti(C6H6)2(g) → 51/5 Ti5Si4(s) + 6 TiH2(s) + 12 TiC(s)", "electronic energy, and free energy at 200, 300 and 400 °C with each gas at 1 bar, in eV": {"rev-vdW-DF2": [-21.65, -20.61, -20.17, -19.71], "r²SCAN+rVV10": [-22.69, -21.65, -21.21, -20.75], "optB88-vdW": [-22.56, -21.52, -21.08, -20.62], "RPBE": [-13.92, -12.88, -12.44, -11.98]}, "agreement": "The functionals agree on the sign at 300 °C, where they differ by up to 8.77 eV, or 47% of its mean size."}, "SiHCl3": {"reaction": "13/5 Ti5Si3(s) + SiHCl3(g) → 11/5 Ti5Si4(s) + 3/2 TiCl2(s) + 1/2 TiH2(s)", "electronic energy, and free energy at 200, 300 and 400 °C with each gas at 1 bar, in eV": {"rev-vdW-DF2": [-3.47, -2.26, -2.03, -1.79], "r²SCAN+rVV10": [-3.56, -2.35, -2.11, -1.88], "optB88-vdW": [-3.7, -2.49, -2.25, -2.01], "RPBE": [-1.54, -0.33, -0.09, 0.15]}, "agreement": "The functionals agree on the sign at 300 °C, where they differ by up to 2.16 eV, or 133% of its mean size."}, "H2": "none"}, "decomposition_in_the_gas": {"method": "Single points in Gaussian bases in our DFT code, on PBE0-D3(BJ) structures, for the single steps that a search with the learned potential OrbMol-v2 found likeliest. Saddles have transition-state theory's rates, and bonds that break without one a ceiling, from rejoining at every collision. The rates are for 10 Pa of the vapour in 100 Pa of N2, and are forward ones alone, so less is lost where the products rejoin. Surfaces, chains and routes of several steps aren't counted, and can be far faster. Against 5 measured rates of silanes' and aluminium alkyls' eliminations at high pressure, the rates were off by a mean factor of 18.1 in ωB97M-V, 19.8 in PBE0-D3(BJ) and 86.0 in r²SCAN-D4. As free-energy barriers, in ωB97M-V, 8 differences between them of over 0.2 eV (0.68 on average) were 29% off, and 100% had the right sign. So ωB97M-V missed our pass mark (tenfold, with differences under 50% off and 85% right in sign). No transition metal's rate was checked, nor the slowing at low pressure. These rates aren't in the simulation.", "Ti(C6H6)2": {"fastest_at_400_°C": "Ti(C6H6)2 → Ti(C6H6) + C6H6", "doubts": ["Some of these results are doubtful; see the notes after them."], "log10 of a ceiling on the calculated channels' forward rate per second at 200, 300 and 400 °C": {"ωB97M-V": [-10.7, -5.3, -1.5], "PBE0-D3(BJ)": [-13.1, -7.3, -3.2], "r²SCAN-D4": [-14.2, -8.2, -4.0], "ωB97M(2)": [-18.5, -11.7, -7.0], "CCSD(T)": [-18.9, -12.1, -7.3]}, "notes_on_the_results": {"doubts": ["The fastest channel, Ti(C6H6)2 → Ti(C6H6) + C6H6, needs a change of spin, so its real rate may be lower by many powers of ten.", "ωB97M-V's energy of Ti(C6H6)2 → Ti(C6H6) + C6H6 is 75 kJ/mol below CCSD(T)'s 360 (both electronic), so the main value is unsure.", "The energy of Ti(C6H6)2 → Ti(C6H6) + C6H6 by ωB97M(2) lies 39 kJ/mol outside the other functionals' 286 to 318 (all electronic). Either side may be wrong."]}}, "SiHCl3": {"fastest_at_400_°C": "SiHCl3 → SiCl2 + HCl", "log10 of the calculated channels' forward rate per second at 200, 300 and 400 °C": {"ωB97M-V": [-18.0, -12.5, -8.6], "PBE0-D3(BJ)": [-16.2, -11.0, -7.4], "r²SCAN-D4": [-15.6, -10.5, -7.0], "ωB97M(2)": [-18.8, -13.1, -9.2], "CCSD(T)": [-18.4, -12.8, -8.9]}}, "H2": {"fastest_at_400_°C": "H2 → 2 H", "log10 of a ceiling on the calculated channels' forward rate per second at 200, 300 and 400 °C": {"ωB97M-V": [-39.8, -31.6, -25.8], "PBE0-D3(BJ)": [-38.0, -30.1, -24.5], "r²SCAN-D4": [-39.4, -31.3, -25.6], "ωB97M(2)": [-39.8, -31.6, -25.8], "CCSD(T)": [-40.2, -31.9, -26.1]}}}}, "simulated_growth": {"about": "Simulated every 25 °C. Growth is the metal's atoms a nm² in the last cycle, and counts from 0.15. It's unlimited, as in chemical vapour deposition, if it's over 30 or if a dose of the precursor by itself still deposits over a quarter as much after 200 to 1,900 s of it, on the shared steps, which lack any traps or routes that this cycle's add. That deposit may then still be changing, by tenfold or more. What one reactant deposits otherwise is named at about that share, and etching is a net loss of the metal. Such rates assume an endless supply of gas. Self-limited growth needn't be saturated, since the cycle may clear the residues that stop a reactant by itself. A window is where growth is self-limited, the metal's share of the deposit is within 9 at.% of the film's, the precursor doesn't go on depositing with its residues, and no foreign solid is named. One is named only if it's favoured at the end of every dose (in unlimited growth, of the precursor's), among the elements and the incomplete set of compounds, nearly all binary, that were calculated. The face also has to hold over one atom a nm² of each of its foreign elements, even if only in whole ligands, so a solid may be favoured within a window too. Of several, the one that gains most for each of its atoms is named, though another may be more stable. All four functionals put every checked deposition from a halide, a carbonyl or RuO4 too far uphill, by about half of its enthalpy's mean size, so a lack of growth, or etching, may be false even where they agree.", "doubt": "Any metal from the precursor by itself grows at this compound face's rates, though it would soon cover the face, so such growth may be false. The precursor's carbon has no sink in the model's main runs, so any that stays shuts the face, and limits the growth by assumption. A lack of deposition by the precursor alone, or a window's upper end, is therefore no sign that it's stable. In the other limit, if its carbon can also become graphite with no barrier, which may be too easy, the precursor alone still stops up to 650 °C in rev-vdW-DF2. Other residues, or fragments that don't reach bare C, can still shut the face, so that is no sign of stability either. In rev-vdW-DF2, optB88-vdW and RPBE the equations couldn't be integrated at some temperatures up to 400 °C, which count as giving no growth. In rev-vdW-DF2 at 300 to 375 °C a dose converts or removes nearly all of the main solid in the one layer within reach, so with a deeper reach it might go on.", "rev-vdW-DF2": {"outcomes": {"50 to 125 °C": "no growth of Ti5Si3, with solid TiCl3 favoured", "150 to 200 °C": "no growth of Ti5Si3", "225 to 275 °C": "etching", "300 to 350 °C": "etching; a dose converts or removes nearly all of the main solid within reach, so the amounts may depend on that assumed depth", "375 °C": "etching, with solid C favoured; a dose converts or removes nearly all of the main solid within reach, so the amounts may depend on that assumed depth", "400 °C": "the equations couldn't be integrated", "425 to 650 °C": "etching, with solid C favoured; a dose converts or removes nearly all of the main solid within reach, so the amounts may depend on that assumed depth"}, "°C": [100, 150, 200, 250, 300, 350], "Ti in a cycle": [0, 0, -0.094, -0.56, -3.8, -9.4], "Si in a cycle": [0, 0, -0.056, -0.34, -2.3, -5.6], "Ti from the precursor alone, with no sink for its carbon": [0, 0, 0, 0.025, 0, 0], "Ti from the precursor alone, if its residues can form solids, and its carbon graphite, with no barrier": [0, 0, 0, 0.025, 0, 0], "C left in broken ligands by its first dose": [8.9, 8.9, 8.9, 9.3, 12, 13], "at_200_°C_where_the_cycles_give_no_growth": {"left_on_each_nm2": {"H*": 3.5, "SiCl3*": 2.4, "cyclo[CCCCHCHCH]*": 0.99, "Ti(cyclo[CCHCHCHCHCH])(C6H6)*": 0.6}}}, "r²SCAN+rVV10": {"°C": [100, 150, 200, 250, 300, 350, 400], "Ti in a cycle": [0, -0.007, 0, -0.092, -5.6], "Si in a cycle": [0, 0.015, 0, -0.055, -3.4], "Ti from the precursor alone, with no sink for its carbon": [0, 0, 0, 0, 0, 0], "Ti from the precursor alone, if its residues can form solids, and its carbon graphite, with no barrier": [0, 0, 0, 0, 0, 0], "still_changing_in_the_last_cycle": "150 °C", "C left in broken ligands by its first dose": [8.9, 8.9, 8.9, 8.9, 9.8, 12, 12]}, "optB88-vdW": {"outcomes": {"50 to 100 °C": "no growth of Ti5Si3, with solid TiCl3 favoured", "125 °C": "no growth of Ti5Si3", "150 to 175 °C": "no growth of Ti5Si3, with solid TiCl3 favoured", "200 °C": "etching, with solid TiCl3 favoured", "225 to 275 °C": "etching", "300 °C": "etching; a dose converts or removes nearly all of the main solid within reach, so the amounts may depend on that assumed depth", "325 to 375 °C": "the equations couldn't be integrated", "400 to 650 °C": "etching, with solid C favoured; a dose converts or removes nearly all of the main solid within reach, so the amounts may depend on that assumed depth"}, "°C": [100, 150, 200, 250, 300, 400], "Ti in a cycle": [0, 0, -0.2, -1.2, -9.4, -9.4], "Si in a cycle": [0, 0, -0.12, -0.74, -5.6, -5.6], "Ti from the precursor alone, with no sink for its carbon": [0, 0, 0, 0.025, 0, 0], "Ti from the precursor alone, if its residues can form solids, and its carbon graphite, with no barrier": [0, 0, 0, 0.025, 0, 0], "still_changing_in_the_last_cycle": "125 °C", "C left in broken ligands by its first dose": [8.9, 8.9, 9.1, 11, 12, 13], "at_175_°C_where_the_cycles_give_no_growth": {"left_on_each_nm2": {"SiCl3*": 2.5, "cyclo[CCCHCHCHCH]*": 1.9, "Cl*": 0.67}}}, "RPBE": {"outcomes": {"50 to 175 °C": "no growth of Ti5Si3", "200 to 250 °C": "etching", "275 °C": "etching; a dose converts or removes nearly all of the main solid within reach, so the amounts may depend on that assumed depth", "300 °C": "the equations couldn't be integrated", "325 °C": "etching; a dose converts or removes nearly all of the main solid within reach, so the amounts may depend on that assumed depth", "350 to 400 °C": "the equations couldn't be integrated", "425 to 625 °C": "etching, with solid C favoured; a dose converts or removes nearly all of the main solid within reach, so the amounts may depend on that assumed depth", "650 °C": "etching; a dose converts or removes nearly all of the main solid within reach, so the amounts may depend on that assumed depth"}, "°C": [100, 150, 200, 250], "Ti in a cycle": [0, -0.027, -0.36], "Si in a cycle": [0, -0.016, -1.4], "Ti from the precursor alone, with no sink for its carbon": [0.052, 0.098, 0.027], "Ti from the precursor alone, if its residues can form solids, and its carbon graphite, with no barrier": [0.052, 0.098, 0.027], "still_changing_in_the_last_cycle": "75 °C", "C left in broken ligands by its first dose": [9.3, 6.5, 6.5, 6.9], "at_175_°C_where_the_cycles_give_no_growth": {"left_on_each_nm2": {"Cl*": 3.1, "cyclo[CCCHCHCHCH]*": 2.1, "SiCl3*": 0.13}}}, "rev-vdW-DF2, if every adsorbate crowds every other": {"50 to 225 °C": "no growth of Ti5Si3, with solid TiCl3 favoured", "250 °C": "etching, with solid TiCl3 favoured", "275 to 300 °C": "no growth of Ti5Si3", "325 °C": "etching", "350 to 500 °C": "etching; a dose converts or removes nearly all of the main solid within reach, so the amounts may depend on that assumed depth", "525 to 625 °C": "etching; a dose converts or removes nearly all of the main solid within reach, so the amounts may depend on that assumed depth; the precursor by itself deposits more if its residues can form Ti8C5", "650 °C": "etching, with solid TiC favoured"}, "rev-vdW-DF2, if a metal atom can join or leave the film with one halogen, as at a kink": {"50 to 100 °C": "no growth of Ti5Si3, with solid TiCl3 favoured", "125 to 200 °C": "no growth of Ti5Si3", "225 to 275 °C": "etching", "300 to 350 °C": "etching; a dose converts or removes nearly all of the main solid within reach, so the amounts may depend on that assumed depth", "375 to 475 °C": "the equations couldn't be integrated", "500 to 650 °C": "etching, with solid C favoured; a dose converts or removes nearly all of the main solid within reach, so the amounts may depend on that assumed depth"}}, "one_simulated_cycle": {"about": "Cycle 100 of rev-vdW-DF2's simulation at 375 °C, on each nm². Only the largest amounts are given.", "doses": [{"dose": "Ti(C6H6)2", "gases_given_off_less_taken_up": {"TiCl4(g)": 0.039, "H2(g)": 0.0067}, "left_after_its_purge": {"H*": 2.1, "cyclo[CCCCHCHCH]*": 2.1, "Cl*": 2.0, "TiCl3*": 0.76, "C*": 0.07}, "change_in_solids": {"Ti5Si3(s)": -0.65, "Ti5Si4(s)": 0.48, "TiSi(s)": 0.022}}, {"dose": "SiHCl3", "gases_given_off_less_taken_up": {"SiHCl3(g)": -300, "SiCl4(g)": 120, "SiH2Cl2(g)": 110, "SiCl2(g)": 66, "H2(g)": 36, "TiCl4(g)": 9.3, "SiH3Cl(g)": 0.089}, "left_after_its_purge": {"Cl*": 4.5, "H*": 2.1, "cyclo[CCCCHCHCH]*": 2.1, "C*": 0.07}, "change_in_solids": {"Ti5Si3(s)": -1.2, "Ti5Si4(s)": -0.48, "TiSi(s)": -0.022}}, {"dose": "H2", "gases_given_off_less_taken_up": {}, "left_after_its_purge": {"Cl*": 4.5, "H*": 2.1, "cyclo[CCCCHCHCH]*": 2.1, "C*": 0.071}, "change_in_solids": {}}]}, "simulated_window_up_to_400_°C": {"rev-vdW-DF2": "none", "r²SCAN+rVV10": "none", "optB88-vdW": "none", "RPBE": "none", "agreement": "No functional has one.", "rev-vdW-DF2, if every adsorbate crowds every other": "none", "rev-vdW-DF2, if a metal atom can join or leave the film with one halogen, as at a kink": "none"}}